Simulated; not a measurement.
{"formula": "Hf2Mn", "space_group": "P-3m1", "property": "altermagnetism and spin splitting", "method": {"name": "r²SCAN", "program": "dft", "known_error": "Its classing of a given order agreed with a second analysis for all 137 antiferromagnets in our tests, so it is as sure as the calculated order and structure."}, "notes": ["The values leave out spin–orbit coupling.", "The remaining notes are on the crystal's structure and ground state.", "r²SCAN can give a metal moments that are too large, or that the real one lacks, and can choose the wrong order.", "r²SCAN's large moments on Mn made several metals' volumes over 5% too large in our tests."], "caution": "The crystal's structure or ground state is in some doubt; see the notes after the results.", "structure": {"cell": {"a": 4.702, "c": 3.043}, "sites": [["Hf", "2d", "1/3", "2/3", 0.2701], ["Mn", "1a", 0, 0, 0]], "relaxed_in": "r²SCAN", "starting_structure": "a guess, made by putting other elements into a known structure and scaling its cell"}, "values": {"is_altermagnet": false, "largest_spin_moment_within_a_sphere_μB": 3.5}, "ground_state": {"method": "r²SCAN", "program": "dft", "energy_above_hull_meV_per_atom": 182, "magnetic_order": "antiferromagnetic"}, "notes_on_the_results": {"notes": ["In the calculated order, spins are opposed in all of the Mn–Mn pairs at 3.04 Å. The real crystal's pattern can be another.", "It isn't an altermagnet, since a translation takes one spin's atoms to the other's, which makes the two spins' bands the same at every k-point. None of the orders that were searched is one.", "The remaining notes are on the crystal's structure and ground state.", "Another structure of this formula, one from the Materials Project in space group Fd-3m, lies 145 meV per atom below the crystal."]}}